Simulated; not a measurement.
{"formula": "BaSi6ON8", "space_group": "Imm2", "property": "point defect", "of": {"defect": "S on N's site", "site": ["N", "4c", 0.2282, 0, 0.4356]}, "method": {"name": "HSE06 supercell at one k-point, with the atoms held where r²SCAN left them after a search in PBEsol, and corrected for its size", "program": "VASP 6.6.1, with our DFT code for the band gap and the permittivities, and pydefect 0.10.1 for the correction", "known_error": "Twenty donors' levels were 0.13 eV from measured ones on average, but the eight deeper than 0.1 eV were 0.3 off and the worst 1.2."}, "notes": ["Only the nearest neighbours are listed, so longer bonds may be left out.", "The remaining notes are on the crystal's structure and ground state.", "The gap in r²SCAN is typically 20 to 30% too narrow, by our tests."], "caution": "Some of these results are doubtful; see the notes after them.", "values": {"host_band_gap_eV": 5.62, "stable_charges": [1, -1], "transition_levels": [{"charges": "+1/-1", "above_valence_band_eV": 4.41, "below_conduction_band_eV": 1.21}]}, "structure": {"cell": {"a": 8.12, "b": 9.717, "c": 4.841}, "sites": [["Ba", "2a", 0, 0, 0], ["Si", "4d", 0, 0.339, 0.4615], ["Si", "8e", 0.1959, 0.3406, 0.9653], ["O", "2b", 0, 0.5, 0.379], ["N", "4c", 0.2282, 0, 0.4356], ["N", "4d", 0, 0.3121, 0.8111], ["N", "8e", 0.1747, 0.2776, 0.3037]], "relaxed_in": "r²SCAN", "starting_structure": "a calculated one from the Materials Project"}, "ground_state": {"method": "r²SCAN", "program": "our DFT code", "energy_above_hull_meV_per_atom": 0, "magnetic_order": "none"}, "notes_on_the_results": {"notes": ["Charges from +1 to −1 were calculated, in a supercell of 64 atoms whose images lie 9.5 Å apart. There, at one mean-value k-point, away from Γ, VASP relaxed eleven defect structures with PBEsol, and then, with r²SCAN, the best at each charge that the defect held. A relaxation stops, often at its first step in the second functional, once it is predicted to gain under 4 meV more in the first or 8 meV in the second, and that gain is counted. One that runs out of steps may have up to 50 meV left. The size correction (after Kumagai and Oba) uses a static permittivity of 11.3 to 11.9 by axis. Of three sites it is on the one that is lowest at a charge of +1, by 2.12 and 2.23 eV in PBEsol. Its other charges were started only there, and on another site its levels may differ.", "VASP then ran HSE06 on three of the defect's structures and on the perfect cell, with the atoms held. Those are the states that were stable in r²SCAN or might become so, and the hybrid hasn't tested any other charge. The valence-band top is the perfect cell's highest level, moved by r²SCAN's step from its k-point to the true top, and the gap of 5.6 eV is HSE06's by our DFT code.", "As the Fermi level rises through the gap, the defect's charge goes from +1 to −1. (+1/−1) lies 4.41 eV above the valence-band top and 1.21 eV below the conduction-band bottom. It takes more than one electron at once (negative U), and there the charge 0 lies 0.37 eV higher.", "Counting from the valence-band top, the study from r²SCAN's energies, in the same gap, has (+1/−1) at 4.46 eV.", "At a charge of +1, it has 2 Si at 2.12 Å and 1 Ba at 3.06 Å, where N had 2 Si at 1.67 Å and 1 Ba at 2.81 Å, and lies 0.3 Å off the site. At a charge of −1, it has 1 Si at 2.00 Å, where N had 2 Si at 1.67 Å (of which 1 Si is now 3.20 Å away), and lies 0.4 Å off the site, and one Si atom has moved 1.3 Å away from the defect's site.", "HSE06 often makes so wide a gap too narrow, by a few tenths of an eV or, in the widest, by over 2 eV, so levels may lie further from one edge or both than is given, and one just inside the true gap may be missed."]}, "run_times": {"this_property": ["Our DFT code, r²SCAN single point (16 atoms, 45 k-points): 7 s on 4 vCPUs (AMD EPYC).", "Our DFT code, HSE06 single point with band energies (16 atoms, 32 k-points, bands at 3 k-points): 35 s on 16 vCPUs (AMD EPYC).", "Our DFT code, r²SCAN single point with band energies (16 atoms, 108 k-points, bands at 4 k-points): 18 s on 4 vCPUs (AMD EPYC).", "Our DFT code, r²SCAN DFPT Γ-point phonons, permittivity and Born charges with their ground state (16 atoms, 45 k-points, further k-points of its own for the field's response): 31 s on 16 vCPUs (AMD EPYC).", "pydefect, finite-size charge corrections, 12 runs: 1 to 5 s each on 4 vCPUs, summing to 30 s.", "Its runs, timed or not, include those on the perfect crystal, and the semilocal search for the defect's structures."]}}